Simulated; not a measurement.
{"formula": "V3FePt12", "space_group": "P4/mmm", "property": "magnetic ground state among collinear orders", "method": {"name": "r²SCAN", "program": "dft", "known_error": "On metals of V to Ni other than oxides and halides in our tests, it told rightly whether a magnet has a net moment or is an antiferromagnet in 82 of 96, made strong magnets' net moments 14% too large on average, and gave moments to 13 of 22 that have no magnetic order. Its competing phases and elements may have used any of our builds. Put on one zero, their energies agreed within 0.13 meV per atom in nine of ten, but about one magnetic run in fifty ended in another state."}, "notes": ["The moments are spins alone, and a site's is that within a sphere whose radius is about 0.4 of its atom's shortest bond.", "A label such as V1 counts that element's sites, in the structure's order.", "The values with spin–orbit coupling rest on a further run, with no atom moved and the spins started along c. All the others leave it out.", "The polarisation is averaged over about 0.1 eV.", "Moments that are too large can reverse the polarisation's sign, as they do in iron.", "In our tests r²SCAN made most magnetic metals' net moments too large, a few by over half. A weak moment can be several times too large, and even a large one may not be real."], "caution": "Some of these results are doubtful; see the notes after them.", "structure": {"cell": {"a": 3.896, "c": 15.575}, "sites": [["V", "1a", 0, 0, 0], ["V", "2g", 0, 0, 0.2511], ["Fe", "1b", 0, 0, 0.5], ["Pt", "1c", 0.5, 0.5, 0], ["Pt", "1d", 0.5, 0.5, 0.5], ["Pt", "2h", 0.5, 0.5, 0.2502], ["Pt", "4i", 0, 0.5, 0.1252], ["Pt", "4i", 0, 0.5, 0.3751]], "relaxed_in": "r²SCAN", "starting_structure": "a calculated one from the Alexandria database"}, "values": {"magnetic_order": "ferromagnetic", "kind_of_order_is_decided_in_this_method": true, "net_moment_μB_per_formula_unit": 9.05, "magnetisation_T": 0.45, "site_moments_μB": {"V1": 1.73, "V2": 1.61, "Fe": 3.62, "Pt1": -0.12, "Pt2": 0.26, "Pt4": -0.09, "Pt5": 0.13}, "spin_polarisation_at_fermi_level_percent": 42, "with_spin_orbit": {"sizes_of_spin_moments_μB": {"V": {"from": 1.6, "to": 1.71}, "Fe": 3.6, "Pt": {"from": 0.02, "to": 0.24}}, "net_spin_moment_μB_per_formula_unit": 8.98}, "without_it_on_the_same_k_points": {"sizes_of_spin_moments_μB": {"V": {"from": 1.61, "to": 1.73}, "Fe": 3.61, "Pt": {"from": 0.0, "to": 0.26}}, "net_spin_moment_μB_per_formula_unit": 9.16}, "list_of_orders": [{"order": "parallel spins", "energy_meV_per_magnetic_atom": 0}, {"order": "Fe opposed to V (spins opposed in all of the Fe–V2 pairs at 3.88 Å, none of the V1–V1 pairs at 3.90 Å and none of the V1–V2 pairs at 3.91 Å)", "energy_meV_per_magnetic_atom": 9.0}, {"order": "spins opposed in half of the Fe–V2 pairs at 3.88 Å, none of the V1–V1 pairs at 3.90 Å and half of the V1–V2 pairs at 3.91 Å", "energy_meV_per_magnetic_atom": 12.5}]}, "ground_state": {"method": "r²SCAN", "program": "dft", "energy_above_hull_meV_per_atom": 0}, "notes_on_the_results": {"notes": ["By their coarse meshes of k-points, the list's energies can be several meV off.", "This is the lowest state found from 14 collinear starts. The list's distances and energies, per V or Fe atom, are from rougher runs with fewer k-points, on the structure relaxed from parallel spins. With the full k-points, and relaxed only where that promised a gain, the best other state lies 10.4 meV per V or Fe atom higher. The list leaves out further states, from +19.5 up."]}}